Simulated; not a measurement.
{"formula": "K3Nd(PO4)2", "space_group": "P2_1/m", "property": "orbital make-up of the electronic states", "method": {"name": "r²SCAN, with Löwdin's projections of the states", "program": "our DFT code", "known_error": "In our tests on 61 crystals, our DFT code and VASP agreed within 0.05 eV on a centre and 1 point on a share nine times in ten, but another choice of orbitals often changes a share by 10 to 60% of itself, and typically moves a centre by 0.1 eV, or by 0.3 for an early metal's d and 0.7 for a metal's p."}, "notes": ["Our DFT code projects the states on free atoms' orbitals, made orthogonal by Löwdin's method, and our own script averages over energy, so counts and shares are approximate.", "A shell's centre is the mean energy of the middle 80% of its filled states, over all its element's atoms, and its marks are the means around their 10% and 90% points. Its count includes its share of the bonds, so a formally empty shell has one too.", "What a shell has below the lowest energy that is counted, as in the 2s bands of N, O and F, is left out, so its count can be short.", "Energies are from the valence-band top, and states are counted down to −12 eV, or −17 for K 3p. A shell may have gaps between its marks, so its centre is a mean and needn't be a level. Weight in a distant band can pull a mark far out, and the centre too.", "The shares of the highest filled and the lowest empty state are means over any states that are degenerate with them. Those within 0.3 eV can differ, since a flatter band nearby can outweigh that state.", "The rest of the states lies in shells that aren't named, such as most elements' outer s, or in no orbital, as between the atoms. Most metals' empty p shells aren't projected on, so their neighbours' counts and shares take in part of that weight.", "The d shell of Nd is wide enough to take in part of the neighbours' states, so its weight in the filled states can be too high.", "The remaining notes are on the crystal's structure and ground state.", "Nd is calculated as trivalent, with its 4f electrons held in the core, so their moment and levels are left out. Its PAW file is pslibrary's, regenerated with an added f projector that was set by agreement with VASP.", "The gap in r²SCAN is usually too narrow, but the 4f levels that are left out, above all Pr's and Tb's, can really lie inside a wide gap, and make the real one narrower still."], "values": {"filled_shells": {"K 3p": {"electrons_per_atom": 6.0, "centre_eV": -11.48, "lower_mark_eV": -11.8, "upper_mark_eV": -11.3}, "Nd 5d": {"electrons_per_atom": 1.2, "centre_eV": -3.36, "lower_mark_eV": -6.2, "upper_mark_eV": -0.9}, "P 3p": {"electrons_per_atom": 1.1, "centre_eV": -4.75, "lower_mark_eV": -5.2, "upper_mark_eV": -3.2}, "O 2p": {"electrons_per_atom": 5.1, "centre_eV": -2.42, "lower_mark_eV": -5.5, "upper_mark_eV": -0.4}}, "shares_within_0.3_eV_of_the_valence_band_top_percent": {"O 2p": 98, "the rest": 1}, "shares_within_0.3_eV_of_the_conduction_band_bottom_percent": {"Nd 5d": 74, "O 2p": 5, "P 3p": 4, "the rest": 18}, "shares_of_the_highest_filled_state_percent": {"O 2p": 99, "the rest": 1}, "shares_of_the_lowest_empty_state_percent": {"Nd 5d": 58, "P 3p": 3, "O 2p": 3, "the rest": 36}}, "structure": {"cell": {"a": 7.439, "b": 5.649, "c": 9.551, "beta": 90.77}, "sites": [["K", "2e", 0.008, 0.25, 0.1898], ["K", "2e", 0.3001, 0.25, 0.9173], ["K", "2e", 0.863, 0.25, 0.5942], ["Nd", "2e", 0.5069, 0.25, 0.2926], ["P", "2e", 0.3033, 0.25, 0.5745], ["P", "2e", 0.7359, 0.25, 0.9141], ["O", "2e", 0.2166, 0.25, 0.4261], ["O", "2e", 0.509, 0.25, 0.5547], ["O", "2e", 0.6789, 0.25, 0.0693], ["O", "2e", 0.9398, 0.25, 0.9002], ["O", "4f", 0.2459, 0.0266, 0.6555], ["O", "4f", 0.3434, 0.5274, 0.159]], "relaxed_in": "r²SCAN", "starting_structure": "a calculated one from the Materials Project"}, "ground_state": {"method": "r²SCAN", "program": "our DFT code", "energy_above_hull_meV_per_atom": 0, "magnetic_order_without_4f_moments": "none"}, "notes_on_the_results": {"notes": ["The highest energy at which K 3p holds most of the states is −11.21 eV, and the next band begins 3.70 eV above that."]}, "run_times": {"this_property": ["Our DFT code, r²SCAN single point with density of states (28 atoms, 60 k-points, 480-point k-mesh for the density of states): 67 s on 16 vCPUs (AMD EPYC)."]}}